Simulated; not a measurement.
{"material": "AlN with Lu on 33.3% of the cation sites, as a (0001) film at +1% biaxial strain", "wanted": "its permittivity, stiffness and piezoelectric constants", "series": ["AlN with 16 X on cation sites, in a cell of 48 formula units, as a film at +1% strain: the element X changes", "AlN with n Lu on cation sites, in a cell of 48 formula units, as a film at +1% strain: the number n changes", "AlN with 16 Lu on cation sites, in a cell of 48 formula units, as a film: the strain changes"], "method": "Plane-wave PAW DFT in our DFT code, at 0 K, in a neutral periodic cell of 48 formula units, Al32Lu16N48, with a smooth cutoff centred at 570 eV (510 in HSE06). Structures were searched with the learned potential PET-MAD, and relaxed on the forces of r²SCAN+rVV10. The cations are in one fixed quasi-random arrangement. The film is a bulk cell with no surfaces, whose plane is held at this strain from the same composition's stress-free wurtzite phase (positive is tensile). Its height is free. Values in r²SCAN, PBEsol and LDA are each relaxed again in that functional, on its own lattice. Gaps are between the last filled and the first empty level on four k-points that include Γ, after a search for lower electronic states, and HSE06's are on the r²SCAN+rVV10 structures. Optical permittivities and Born charges are by perturbation theory, on k-points that our DFT code refines. The ions' harmonic response, the stiffness and the Berry phases are by finite differences on the k-point (¼, ¼, ¼).", "definitions": "Permittivities are relative and at fixed strain, stiffnesses are at fixed field, and piezoelectric constants are the proper ones. All are those of one domain, with no part from moving walls, hopping defects or a change of phase. Axis 3 is c, from a cation to the anion that it bonds along c, and the tensors are averaged about it. d33f = e33/C33 and e31f = e31 − e33·C13/C33 are a clamped film's, kt² = e33²/(e33² + ε₀·ε33·C33), and the sound speed is the longitudinal one at open circuit. Stiffnesses are the slopes of the stress in the strained state, and C13 is that of σ3. The effective polar frequency is that at which one vibration with all the Born charges' strength would give the ions' part of the permittivity. The shifts are means along axis 3, for a field or a strain along it, and linearity is tested only there. Coordinations are Hoppe's effective ones.", "known_errors": ["Mean errors of r²SCAN+rVV10 against measurements at room temperature, with marks that were set beforehand: undoped wurtzites' stiffness, 5% on 15 values (mark 10%); undoped wurtzites' piezoelectric constants, 17% on 6 values (mark 20%); undoped wurtzites' static permittivity, 8% on 5 values (mark 15%); AlScN's stiffness, 5% on 14 values (mark 10%) and 8% on 6 changes with doping (mark 50%); AlScN's piezoelectric constants e, 10% on 11 values (mark 20%) and 22% on 2 changes with doping (mark 50%); AlScN's piezoelectric constants d, 13% on 7 values (mark 30%); d33 in wurtzite alloys other than AlScN, 57% on 4 values (mark 30%), which misses; their gain in d33, 37% on 6 changes with doping (mark 50%); AlN alloys' coupling, 36% on 7 values (mark 30%) and 65% on 2 changes with doping (mark 50%), which misses; AlN alloys' sound speed, 6% on 5 values (mark 7%) and 20% on 3 changes with doping (mark 50%); AlN alloys' static permittivity, 19% on 8 values (mark 20%); wurtzites' optical permittivity, 12% on 11 values (mark 10%) and 37% on 5 changes with doping (mark 50%), which misses.", "For AlN and its alloys alone, the sizes were off by these amounts: static permittivity −35 to +15% (9 values); constants e −13 to +24% (14 values); constants d −22 to +28% (9 values); coupling −4 to +94% (7 values); stiffness −16 to +14% (19 values); optical permittivity −6 to −3% (3 values).", "Most alloys' measured values are films' or resonators', and laboratories differ by up to about half, so that error may not all be the method's. Strained films, GaN's piezoelectric constants and hosts other than AlN, GaN and ZnO weren't checked against measurements.", "Against denser k-meshes, in three alloys, the semilocal permittivities, stiffnesses and e33 moved by 0.2% at most, and the shears' e by under 2%.", "In 8 polar cells VASP, along our DFT code's patterns of shifts, differed on average by 12.6% in the ions' part of ε33, 1.2% in e33 and 0.3% in C33.", "In 12 nitride alloys, the standard deviation between two or three quasi-random arrangements was 0 to 8% in e33, 1 to 12% in d33f and 0 to 5% in ε33."], "phases": {"wurtzite": {"static_permittivity_33": {"r²SCAN+rVV10": 12.77, "r²SCAN": 12.79, "PBEsol": 13.64, "LDA": 13.35}, "static_permittivity_11": {"r²SCAN+rVV10": 9.42, "r²SCAN": 9.46, "PBEsol": 9.97, "LDA": 9.76}, "optical_permittivity_33": {"r²SCAN+rVV10": 5.21, "r²SCAN": 5.18, "PBEsol": 5.74, "LDA": 5.67}, "optical_permittivity_11": {"r²SCAN+rVV10": 5.03, "r²SCAN": 5.0, "PBEsol": 5.49, "LDA": 5.44}, "e33_C_per_m2": {"r²SCAN+rVV10": 2.43, "r²SCAN": 2.36, "PBEsol": 2.56, "LDA": 2.66}, "e31_C_per_m2": {"r²SCAN+rVV10": -0.72, "r²SCAN": -0.69, "PBEsol": -0.74, "LDA": -0.77}, "e15_C_per_m2": {"r²SCAN+rVV10": -0.24, "r²SCAN": -0.22, "PBEsol": -0.24, "LDA": -0.25}, "d33f_pm_per_V": {"r²SCAN+rVV10": 11.48, "r²SCAN": 11.12, "PBEsol": 13.38, "LDA": 13.34}, "e31f_C_per_m2": {"r²SCAN+rVV10": -2.16, "r²SCAN": -2.05, "PBEsol": -2.38, "LDA": -2.52}, "thickness_coupling_kt2_percent": {"r²SCAN+rVV10": 19.8, "r²SCAN": 18.8, "PBEsol": 22.1, "LDA": 23.1}, "C33_GPa": {"r²SCAN+rVV10": 212, "r²SCAN": 213, "PBEsol": 191, "LDA": 199}, "C11_GPa": {"r²SCAN+rVV10": 276, "r²SCAN": 274, "PBEsol": 262, "LDA": 276}, "C12_GPa": {"r²SCAN+rVV10": 133, "r²SCAN": 129, "PBEsol": 130, "LDA": 139}, "C13_GPa": {"r²SCAN+rVV10": 125, "r²SCAN": 122, "PBEsol": 123, "LDA": 131}, "C44_GPa": {"r²SCAN+rVV10": 96, "r²SCAN": 96, "PBEsol": 91, "LDA": 95}, "sound_speed_along_c_km_per_s": {"r²SCAN+rVV10": 6.57, "r²SCAN": 6.56, "PBEsol": 6.33, "LDA": 6.42}, "gap_eV": {"r²SCAN+rVV10": 3.47, "r²SCAN": 3.49, "PBEsol": 2.94, "LDA": 2.99, "HSE06": 4.22}, "lattice_constants_A": {"r²SCAN+rVV10": [3.344, 5.052], "r²SCAN": [3.349, 5.068], "PBEsol": [3.35, 5.038], "LDA": [3.323, 4.988]}, "what_explains_them_in_r²SCAN+rVV10": {"c_over_a": 1.511, "mean_u": 0.3976, "least_and_most_buckling_of_a_column_A": [0.26, 0.66], "volume_per_cation_site_A3": 24.47, "density_g_per_cm3": 6.129, "by_element": {"Al": {"coordination": 3.9, "bond_A": 1.924, "bader_charge_e": 2.49, "born_charge_11_33_e": [2.64, 2.76], "shift_against_N_pm_per_MV_per_cm": 0.29, "shift_against_N_pm_per_percent_of_strain": 1.07}, "Lu": {"coordination": 4.1, "bond_A": 2.176, "bader_charge_e": 1.93, "born_charge_11_33_e": [2.84, 3.19], "shift_against_N_pm_per_MV_per_cm": 0.45, "shift_against_N_pm_per_percent_of_strain": 2.26}, "N": {"coordination": 3.6, "bond_A": 1.97, "bader_charge_e": -2.3, "born_charge_11_33_e": [-2.7, -2.9]}}, "mean_stress_in_the_plane_GPa": 2.7, "effective_polar_frequency_11_33_per_cm": [570, 465], "ions'_part_of_the_permittivity_33": {"linear": 7.56, "between fields of ±1 MV/cm": 7.56}, "with_the_ions_clamped": {"e33_C_per_m2": -0.42, "C33_GPa": 359}, "ions'_part_of_e33_C_per_m2": {"linear": 2.85, "between strains of ±0.5%": 2.86}}}}, "changes": {"from": "AlN with Lu on 33.3% of the cation sites, as a (0001) film at 0% biaxial strain", "the wurtzite phase's static permittivity along c": {"r²SCAN+rVV10": 0.64, "r²SCAN": 0.64, "PBEsol": 0.75, "LDA": 0.73, "methods_agree_on_the_sign": "yes"}, "the wurtzite phase's e33, in C/m²": {"r²SCAN+rVV10": 0.27, "r²SCAN": 0.27, "PBEsol": 0.31, "LDA": 0.31, "methods_agree_on_the_sign": "yes"}, "the wurtzite phase's d33 with its plane clamped, in pm/V": {"r²SCAN+rVV10": 2.02, "r²SCAN": 2.0, "PBEsol": 2.57, "LDA": 2.53, "methods_agree_on_the_sign": "yes"}, "the wurtzite phase's thickness coupling kt², in %": {"r²SCAN+rVV10": 3.8, "r²SCAN": 3.7, "PBEsol": 4.5, "LDA": 4.6, "methods_agree_on_the_sign": "yes"}, "the wurtzite phase's C33, in GPa": {"r²SCAN+rVV10": -16, "r²SCAN": -16, "PBEsol": -18, "LDA": -18, "methods_agree_on_the_sign": "yes"}}, "r²SCAN+rVV10_structure_of_the_wurtzite_phase": {"cell_A": [[10.033, 0.0, 0.0], [0.0, 11.586, 0.0], [0.0, 0.0, 10.105]], "fractional_positions": {"Al": "0.9985 0.0141 0.9998; 0.1658 0.2418 0.0010; 0.9964 0.1581 0.2510; 0.9920 0.0103 0.5048; 0.1466 0.2554 0.5028; 0.9928 0.1713 0.7525; 0.1608 0.4115 0.7535; 0.9899 0.6736 0.2627; 0.1522 0.9276 0.2596; 0.9874 0.4946 0.5138; 0.9921 0.6706 0.7437; 0.1565 0.9228 0.7519; 0.3314 0.1690 0.2658; 0.5095 0.4058 0.2631; 0.5149 0.2474 0.4961; 0.3409 0.4938 0.0097; 0.5043 0.7455 0.9974; 0.5161 0.9199 0.2620; 0.5184 0.7505 0.5083; 0.5087 0.9092 0.7447; 0.8320 0.2449 0.9965; 0.6736 0.1583 0.2627; 0.6777 0.9968 0.5054; 0.8329 0.2481 0.5072; 0.6765 0.1631 0.7441; 0.8293 0.4116 0.7495; 0.6567 0.4965 0.9975; 0.8397 0.9219 0.2622; 0.6802 0.5018 0.5089; 0.8285 0.7510 0.5098; 0.6745 0.6677 0.7505; 0.8415 0.9243 0.7441", "Lu": "0.1568 0.4090 0.2346; 0.9934 0.4958 0.9766; 0.1555 0.7580 0.0028; 0.1546 0.7565 0.4908; 0.3357 0.9966 0.0059; 0.5038 0.2540 0.0068; 0.3392 0.9982 0.4826; 0.3276 0.1646 0.7310; 0.5073 0.4162 0.7360; 0.3407 0.6739 0.2388; 0.3303 0.4922 0.4835; 0.3340 0.6702 0.7488; 0.6713 0.9999 0.9944; 0.8305 0.4096 0.2480; 0.8291 0.7591 0.9893; 0.6718 0.6675 0.2471", "N": "0.9959 0.0026 0.1926; 0.1644 0.2235 0.1915; 0.9910 0.1687 0.4422; 0.1349 0.4111 0.4474; 0.9998 0.0108 0.6920; 0.1396 0.2585 0.6904; 0.9990 0.1749 0.9428; 0.1845 0.4045 0.9554; 0.9911 0.5245 0.1885; 0.1486 0.7640 0.2263; 0.9744 0.6538 0.4536; 0.1423 0.9363 0.4421; 0.9962 0.4984 0.7109; 0.1467 0.7616 0.7091; 0.9944 0.6689 0.9255; 0.1492 0.9349 0.9394; 0.3390 0.0010 0.2333; 0.5043 0.2410 0.2252; 0.3281 0.1912 0.4583; 0.5278 0.4097 0.4550; 0.3341 0.9765 0.7020; 0.5213 0.2361 0.6841; 0.3238 0.1715 0.9445; 0.4963 0.4294 0.9470; 0.3509 0.4836 0.2103; 0.5101 0.7747 0.1820; 0.3533 0.6798 0.4593; 0.5305 0.9063 0.4476; 0.3124 0.4901 0.6952; 0.5241 0.7521 0.6932; 0.3410 0.6577 0.9761; 0.5035 0.8957 0.9292; 0.6739 0.0007 0.2125; 0.8332 0.2280 0.1871; 0.6756 0.1606 0.4507; 0.8316 0.4111 0.4642; 0.6729 0.9989 0.6970; 0.8335 0.2490 0.6948; 0.6795 0.1728 0.9298; 0.8076 0.4037 0.9421; 0.6497 0.4875 0.1857; 0.8484 0.7672 0.2045; 0.6729 0.6638 0.4601; 0.8387 0.9172 0.4541; 0.6897 0.5115 0.6941; 0.8329 0.7570 0.7015; 0.6533 0.6548 0.9431; 0.8545 0.9343 0.9287"}}, "run_times": ["one phase's search with PET-MAD, and its r²SCAN+rVV10 relaxations in our DFT code (96 atoms): 219 s on 4 vCPUs (AMD EPYC).", "one phase's search with PET-MAD, and its r²SCAN+rVV10 relaxations in our DFT code (96 atoms): 222 s on 8 vCPUs (Intel Xeon).", "one phase's r²SCAN+rVV10 relaxations in our DFT code as a clamped film, with starts and steps from PET-MAD (96 atoms): 124 s on 8 vCPUs (AMD EPYC).", "r²SCAN+rVV10 relaxations and responses to fields and strains, for 1 phase, in our DFT code (96 atoms): 1,997 s on 16 vCPUs (Intel Xeon).", "the phases relaxed again in r²SCAN, in our DFT code, with steps from PET-MAD (96 atoms): 62 s on 8 vCPUs (AMD EPYC).", "r²SCAN relaxations and responses to fields and strains, for 1 phase, in our DFT code (96 atoms): 1,198 s on 16 vCPUs (Intel Xeon).", "the phases relaxed again in PBEsol, in our DFT code, with steps from PET-MAD (96 atoms): 179 s on 8 vCPUs (Intel Xeon).", "PBEsol relaxations and responses to fields and strains, for 1 phase, in our DFT code (96 atoms): 410 s on 16 vCPUs (AMD EPYC 9R45).", "the phases relaxed again in LDA, in our DFT code, with steps from PET-MAD (96 atoms): 179 s on 8 vCPUs (Intel Xeon).", "LDA relaxations and responses to fields and strains, for 1 phase, in our DFT code (96 atoms): 766 s on 16 vCPUs (AMD EPYC 9755).", "HSE06 single points in our DFT code, with a search for lower electronic states (96 atoms): 327 s on 16 vCPUs (Intel Xeon 6975P-C)."]}